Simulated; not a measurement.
{"formula": "K2HgMnCl6", "space_group": "P-1", "property": "relaxed structure and formation energy", "method": {"name": "r²SCAN+U+rVV10 (U = 1.7 eV on Mn)", "program": "dft", "known_error": "On oxides and halides with a U in our tests, it missed measured formation enthalpies by 0.03 eV per atom and volumes by 2% on average. Its competing phases and elements may have used any of our builds. Put on one zero, their energies agreed within 0.13 meV per atom in nine of ten, but about one magnetic run in fifty ended in another state."}, "notes": ["A learned potential took the relaxation's first steps, and DFT finished it. No distortion of lower symmetry was looked for, except any that an order of spins or orbitals brings, so the crystal may be unstable against one.", "The values with spin–orbit coupling rest on a further run, with no atom moved and the spins started along c. All the others leave it out.", "The hull is built from a list of measured and predicted phases of these elements, in the same method. Most of those were relaxed by a learned potential and then loosely by DFT, which in a few left the potential's cell as it was.", "The energies of the metals with a U, and of O₂, F₂ and Cl₂, each have a shift that is fitted to measured formation enthalpies.", "A label such as Cl1 counts that element's sites, in the structure's order.", "The formation energy is relative to bcc K, solid Hg, Mn's fitted energy and Cl₂'s fitted energy.", "Our list of phases has no other structure of this formula, so none was compared.", "Its gap is called direct or indirect in the zone of the magnetic cell, which is twice as large as the crystal's primitive cell and folds its bands.", "In our tests on five chlorides and bromides, the gap in r²SCAN with a U was up to 1.5 eV too narrow.", "r²SCAN+U+rVV10 can choose the wrong magnetic order, or give one to a crystal that really has none."], "values": {"formation_energy_eV_per_atom": -1.624, "energy_above_hull_meV_per_atom": 31, "band_gap_eV": 1.65, "gap_is_direct": true, "least_direct_gap_eV": 1.65, "density_g_per_cm3": 3.51, "volume_Å3_per_atom": 25.84, "magnetic_order": "antiferromagnetic", "kind_of_order_is_decided_in_this_method": true, "net_moment_μB_per_formula_unit": 0.0, "formation_energy_with_spin_orbit_eV_per_atom": -1.62, "band_gap_with_spin_orbit_eV": 1.64, "dimensions_of_bonding": 3, "is_polar": false, "nearest_neighbours_Å": {"Mn–Cl": 2.51, "Hg–Cl": 2.62, "K–Cl": 3.12}, "neighbours": {"K": "8 Cl at 3.12 to 3.78 Å [3 more Cl at 4.02 to 4.11 Å]", "Hg": "6 Cl (2 at 2.62, 2 at 2.64 and 2 at 2.73 Å) [HgCl₆ octahedron]", "Mn": "6 Cl (2 at 2.51, 2 at 2.52 and 2 at 2.53 Å) [MnCl₆ octahedron]", "Cl1": "1 Mn at 2.51 Å, 1 Hg at 2.64 Å (Mn–Cl–Hg 151°) and 2 K at 3.18 and 3.20 Å", "Cl2": "1 Mn at 2.52 Å, 1 Hg at 2.62 Å (Mn–Cl–Hg 149°) and 2 K at 3.12 and 3.30 Å", "Cl3": "1 Mn at 2.53 Å, 1 Hg at 2.73 Å (Mn–Cl–Hg 171°) and 4 K at 3.28 to 3.78 Å"}, "lowest_mixture_of_other_formulas": [{"formula": "KHgCl3", "space_group": "Pnma", "share_of_atoms": 0.5, "formation_energy_eV_per_atom": -1.391, "structure_is_by_analogy": true}, {"formula": "KMnCl3", "space_group": "Pnma", "share_of_atoms": 0.5, "formation_energy_eV_per_atom": -1.919, "structure_is_from": "the Materials Project"}], "energy_above_that_mixture_meV_per_atom": 31}, "structure": {"cell": {"a": 6.996, "b": 7.189, "c": 7.052, "alpha": 118.73, "beta": 90.27, "gamma": 119.07}, "sites": [["K", "2i", 0.2556, 0.499, 0.7389], ["Hg", "1a", 0, 0, 0], ["Mn", "1f", 0.5, 0, 0.5], ["Cl", "2i", 0.1916, 0.0023, 0.6793], ["Cl", "2i", 0.3037, 0.9654, 0.173], ["Cl", "2i", 0.2767, 0.5185, 0.2841]], "relaxed_in": "r²SCAN+U+rVV10 (U = 1.7 eV on Mn)", "before_relaxation": {"source": "a calculated one from the Alexandria database", "space_group": "P-1", "cell": {"a": 7.053, "b": 7.202, "c": 7.347, "alpha": 118.54, "beta": 91.75, "gamma": 118.02}, "sites": [["K", "2i", 0.2492, 0.493, 0.7274], ["Hg", "1a", 0, 0, 0], ["Mn", "1f", 0.5, 0, 0.5], ["Cl", "2i", 0.2119, 0.0081, 0.6815], ["Cl", "2i", 0.2786, 0.9409, 0.1626], ["Cl", "2i", 0.2883, 0.5296, 0.3071]]}}, "notes_on_the_results": {"notes": ["Through its 6 Cl, Hg shares corners with 6 Mn. Through its 6 Cl, Mn shares corners with 6 Hg. That count leaves out K.", "Occupations of the d shells' natural orbitals, out of 1 for each spin, with U = 1.7 eV on Mn: Mn, majority 1.00 × 3, 0.99, 0.98 and minority 0.10 × 2, 0.03 × 3."]}, "run_times": {"relaxation_and_ground_state": ["The learned potential PET-OMat, first guess at the structure, which DFT may not use (10 atoms): 16 s on 4 vCPUs (AMD EPYC).", "r²SCAN+U+rVV10 single point, 15 runs (spin-polarised): from 6 s (10 atoms, 48 k-points, light settings) to 23 s (10 atoms, 180 k-points) on 16 vCPUs, summing to 3.1 min.", "r²SCAN+U+rVV10 relaxation (10 atoms, 48 k-points, spin-polarised, 10 steps): 59 s on 16 vCPUs (Intel Xeon).", "r²SCAN+U+rVV10 single point with band energies, 3 runs (20 atoms, spin-polarised): from 15 s (12 k-points, bands at 13 k-points) to 81 s (90 k-points, bands at 89 k-points) on 16 vCPUs (Intel Xeon), summing to 2.3 min.", "r²SCAN+U+rVV10+SOC single point with band energies (20 atoms, 12 k-points, bands at 13 k-points): 45 s on 16 vCPUs (Intel Xeon).", "Together these used 1.9 vCPU-hours."]}}